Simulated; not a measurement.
{"property": "the equilibrium shape of a monolayer island, and the repulsion between steps, from series of vicinal faces", "crystal": "fcc Ir", "terrace": "(110)", "series": ["Steps on Ir(110), by the step's direction"], "method": "Plane-wave PAW DFT in VASP 6.6.1, in r²SCAN+rVV10, PBEsol, RPBE and LDA, with the dataset Ir (made for PBE), a cutoff of 400 eV and 0.3 eV of first-order Methfessel–Paxton smearing, from which the energies are extrapolated to none. In rVV10, b is 11.95. PBEsol relaxed the atoms, keeping their symmetry, until no force passed 0.010 eV/Å, with rough real-space projectors and 12 to 48 k-points in the whole zone. Each method's energy is a single point on that structure, stretched to the method's own bulk lattice, on 64 to 240 k-points in PBEsol and as dense a mesh in the others. Each slab's energy includes a small correction for the truncation of its Ewald sum. The runs have no spin. There is no spin–orbit, zero-point or thermal term. No reconstruction was tried, though some real faces and edges have one. The slabs are about 24 Å thick.", "definitions": "A step's energy is that of a vicinal face, which is a regular staircase of steps one layer high, less that of its terraces, from flat slabs, for each length of step. Where an edge can end in several ways the lowest counts. Elastic and dipolar forces between steps add a strength over the squared width to the lone step's energy. The fit takes that form. Its ± adds in quadrature its standard error, from few points, and its change when the terraces' energy comes from the two flat slabs of the nearest thicknesses in place of a line through all. It leaves out other errors that the points share. These terraces are narrow, and electronic interactions, which can have either sign, may outweigh that term, so a strength isn't resolved if it's within about three errors of zero, or if the energies change little more with the width than in the numerical checks. The ratios and the shape use each step's widest terraces, and not the fit. The shape is Wulff's construction for a large island one layer high at 0 K, from these directions alone. At real temperatures kinks round its corners.", "known_errors": "This method missed our check against eight ratios of step energies from measured island shapes, which are at finite temperature. r²SCAN+rVV10's median error was 14% (PBEsol 12%, LDA 10%, RPBE 21%), against our mark of 5%, and 15% for guessing that all steps are alike. It was within 7% on Cu(111), Cu(100), Al(111) and Pb(111), and 22% high on Pt(111). Those figures are for Al's first slabs, which were 18 Å thick. At 24 Å, with a denser k-mesh and wider smearing, r²SCAN+rVV10's ratio for Al(111) goes from 3% low to 7% low, which puts the wrong step lowest. In PBEsol tests, steps' energies on Cu(111), Cu(100), Ru(0001), Mo(110) and Ir(111) stayed within ±1.5% in slabs 16 to 24 Å thick. Al's were up to 17% higher at 18 Å than at 24 Å with a denser k-mesh and wider smearing. From 24 to 36 Å, four of Al's then stayed within ±3%. One on Ir(110) varied by ±9% from 18 to 30 Å, one on Pb(100) by ±10% from 18 to 24 Å, and one on Pb(111) by ±13% from 18 to 36 Å. On wide terraces of Cu and Ag, a k-mesh 1.7 times as dense each way moved them by 1 to 3%. So a ratio within about 5% of one isn't resolved.", "steps": {"the step along [1-10]": {"vicinal_faces": ["(3 3 -1)", "(5 5 -1)", "(7 7 -1)"], "terraces'_widths_in_PBEsol_ang": [5.8, 9.6, 13.4], "each_one's_largest_change_in_PBEsol_on_a_thinner_slab_or_a_coarser_k_mesh_meV_per_ang": [3.9, 6.4, 11.1], "fitted_lone_step's_energy_meV_per_ang": {"r²SCAN+rVV10": "-32.4 ± 4.8", "PBEsol": "-35.4 ± 3.5", "RPBE": "-39.0 ± 3.7", "LDA": "-34.6 ± 3.7"}, "fitted_strength_of_repulsion_meV_ang": {"r²SCAN+rVV10": "107 ± 88", "PBEsol": "111 ± 60", "RPBE": "187 ± 90", "LDA": "88 ± 66"}}, "the step along [001]": {"vicinal_faces": ["(210)", "(320)", "(430)", "(650)"], "terraces'_widths_in_PBEsol_ang": [4.1, 6.8, 9.5, 14.9], "each_one's_largest_change_in_PBEsol_on_a_thinner_slab_or_a_coarser_k_mesh_meV_per_ang": [0.7, 4.1, 7.7, 10.9], "fitted_lone_step's_energy_meV_per_ang": {"r²SCAN+rVV10": "86.0 ± 5.4", "PBEsol": "86.5 ± 4.1", "RPBE": "71.3 ± 3.9", "LDA": "88.9 ± 4.2"}, "fitted_strength_of_repulsion_meV_ang": {"r²SCAN+rVV10": "195 ± 109", "PBEsol": "186 ± 85", "RPBE": "180 ± 81", "LDA": "188 ± 86"}}, "the step along [1-12]": {"vicinal_faces": ["(5 3 -1)", "(7 5 -1)", "(11 9 -1)", "(13 11 -1)"], "terraces'_widths_in_PBEsol_ang": [4.4, 6.6, 11.1, 13.3], "each_one's_largest_change_in_PBEsol_on_a_thinner_slab_or_a_coarser_k_mesh_meV_per_ang": [0.7, 3.6, 7.9, 9.5], "fitted_lone_step's_energy_meV_per_ang": {"r²SCAN+rVV10": "56.6 ± 5.4", "PBEsol": "56.7 ± 4.2", "RPBE": "43.5 ± 4.1", "LDA": "58.3 ± 4.3"}, "fitted_strength_of_repulsion_meV_ang": {"r²SCAN+rVV10": "318 ± 129", "PBEsol": "310 ± 105", "RPBE": "303 ± 105", "LDA": "313 ± 104"}}}, "lowest_step": {"r²SCAN+rVV10": "the step along [1-10]", "PBEsol": "the step along [1-10]", "RPBE": "the step along [1-10]", "LDA": "the step along [1-10]"}, "bulk_lattices_ang": {"r²SCAN+rVV10": {"a": 3.848}, "PBEsol": {"a": 3.835}, "RPBE": {"a": 3.888}, "LDA": {"a": 3.826}}, "doubts": ["Some of these results are doubtful; see the notes after them."], "notes_on_the_results": {"doubts": ["Of the (3 3 -1) face: A numerical check moves PBEsol's -87 meV by 11 meV, so the values may be off by about as much. The energy is negative in r²SCAN+rVV10, PBEsol, RPBE and LDA, by which the unreconstructed terrace may be unstable against forming steps.", "Of the (5 5 -1) face: A numerical check moves PBEsol's -92 meV by 17 meV, so the values may be off by about as much. The energy is negative in r²SCAN+rVV10, PBEsol, RPBE and LDA, by which the unreconstructed terrace may be unstable against forming steps.", "Of the (7 7 -1) face: A numerical check moves PBEsol's -94 meV by 30 meV, so the values may be off by about as much. The energy is negative in r²SCAN+rVV10, PBEsol, RPBE and LDA, by which the unreconstructed terrace may be unstable against forming steps.", "Of the (320) face: The thinner slab moves PBEsol's dipole of -0.011 debye by 0.018, so the dipoles are only rough.", "Of the (430) face: The thinner slab moves PBEsol's dipole of -0.006 debye by 0.021, so the dipoles are only rough.", "Of the (650) face: A numerical check moves PBEsol's 346 meV by 42 meV, so the values may be off by about as much. The thinner slab moves PBEsol's dipole of -0.007 debye by 0.027, so the dipoles are only rough.", "Of the (7 5 -1) face: The thinner slab moves PBEsol's dipole of -0.054 debye by 0.024, so the dipoles are only rough.", "Of the (11 9 -1) face: A numerical check moves PBEsol's 282 meV by 37 meV, so the values may be off by about as much. The thinner slab moves PBEsol's dipole of -0.045 debye by 0.025, so the dipoles are only rough.", "Of the (13 11 -1) face: A numerical check moves PBEsol's 283 meV by 45 meV, so the values may be off by about as much. The thinner slab moves PBEsol's dipole of -0.051 debye by 0.040, so the dipoles are only rough.", "The steps around some island would cost no energy in r²SCAN+rVV10, PBEsol, RPBE and LDA, so no shape is given there."]}, "run_times": ["r²SCAN+rVV10 fit of a bulk lattice, in VASP (1 atoms): 113 s on 16 vCPUs (AMD EPYC).", "PBEsol fit of a bulk lattice, in VASP (1 atoms): 34 s on 16 vCPUs (AMD EPYC).", "RPBE fit of a bulk lattice, in VASP (1 atoms): 33 s on 16 vCPUs (AMD EPYC).", "LDA fit of a bulk lattice, in VASP (1 atoms): 56 s on 16 vCPUs (AMD EPYC).", "PBEsol relaxation of a slab, in VASP, 20 runs (10 to 27 atoms): 184 to 4,107 s each on 16 vCPUs (AMD EPYC, Intel Xeon).", "r²SCAN+rVV10 single point of a slab, in VASP, 24 runs (10 to 27 atoms): 405 to 14,156 s each on 16 vCPUs (AMD EPYC, Intel Xeon).", "PBEsol single point of a slab, in VASP, 25 runs (10 to 27 atoms): 356 to 4,240 s each on 16 vCPUs (AMD EPYC, Intel Xeon).", "RPBE single point of a slab, in VASP, 18 runs (10 to 27 atoms): 398 to 4,263 s each on 16 vCPUs (AMD EPYC, Intel Xeon).", "LDA single point of a slab, in VASP, 20 runs (10 to 27 atoms): 371 to 4,477 s each on 16 vCPUs (AMD EPYC, Intel Xeon).", "PBEsol relaxation of a slab, in VASP, 17 runs (33 to 106 atoms): 380 to 3,894 s each on 32 vCPUs (AMD EPYC, Intel Xeon).", "r²SCAN+rVV10 single point of a slab, in VASP, 21 runs (33 to 106 atoms): 375 to 46,086 s each on 32 vCPUs (AMD EPYC, Intel Xeon).", "PBEsol single point of a slab, in VASP, 26 runs (33 to 106 atoms): 530 to 19,051 s each on 32 vCPUs (AMD EPYC, Intel Xeon).", "RPBE single point of a slab, in VASP, 9 runs (35 to 106 atoms): 1,363 to 19,141 s each on 32 vCPUs (AMD EPYC, Intel Xeon).", "LDA single point of a slab, in VASP, 9 runs (35 to 106 atoms): 1,101 to 10,939 s each on 32 vCPUs (AMD EPYC, Intel Xeon)."]}